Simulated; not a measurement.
{"formula": "Ca2Ag2Ga3", "space_group": "C2/m", "property": "plasma frequency and Fermi velocity", "method": {"name": "r²SCAN", "program": "The DFT code and BoltzTraP2 26.3.1", "known_error": "In our tests on 28 metals, its plasma frequencies missed the measured ones by 13% in the median and were mostly too high, most of all in the magnets Fe and FeSn, at 1.7 and 2.6 times the measured."}, "notes": ["BoltzTraP2 interpolated the bands from 1020 irreducible k-points. The sums over the Fermi surface are at 300 K, without spin–orbit coupling. The plasma frequency is Drude's, unscreened. All electrons are taken to have one mean free path λ, which isn't calculated. Correlations that make electrons heavier are left out."], "structure": {"cell": {"a": 10.584, "b": 4.519, "c": 6.8, "beta": 115.45}, "sites": [["Ca", "4i", 0.3435, 0, 0.2325], ["Ag", "4i", 0.3663, 0, 0.7636], ["Ga", "2a", 0, 0, 0], ["Ga", "4i", 0.0963, 0, 0.427]], "relaxed_in": "r²SCAN", "starting_structure": "a calculated one from the Alexandria database"}, "values": {"plasma_frequency_eV": 4.59, "rms_fermi_velocity_1e5_m_per_s": 6.56, "resistivity_times_mean_free_path_1e-16_ohm_m2": 16.8, "lowest_plasma_frequency_eV": 4.43, "highest_plasma_frequency_eV": 4.87, "resistivity_times_mean_free_path_along_best_axis_1e-16_ohm_m2": 15.2, "resistivity_times_mean_free_path_along_worst_axis_1e-16_ohm_m2": 18.7}, "ground_state": {"method": "r²SCAN", "program": "dft", "energy_above_hull_meV_per_atom": 92, "magnetic_order": "none"}, "notes_on_the_results": {"notes": ["The plasma frequency is 4.87 eV along b, 4.46 at 11° from the normal to the bc plane and 4.43 at 11° from c, with a root mean square of 4.59. On their own k-mesh, these sums have 0.39 states per eV and atom at the Fermi level.", "The resistivity times λ is 15.2 × 10⁻¹⁶ Ω m² along b, 16.9 at 5° from the normal to the bc plane and 18.7 at 5° from c, with a harmonic mean of 16.8."]}, "run_times": {"this_property": ["r²SCAN single point with band energies, 5 runs (7 atoms, 300 k-points): from 10 s (bands at 320 k-points) to 27 s (bands at 1,020 k-points) on 16 vCPUs, summing to 80 s.", "BoltzTraP2, band interpolation and Boltzmann transport, 3 runs (7 atoms, 5 bands): from 7 s (139 irreducible k-points) to 10 s (1,020 irreducible k-points) on 4 vCPUs (AMD EPYC), summing to 25 s.", "Together these used 23 vCPU-minutes."]}}